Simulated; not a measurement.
{"formula": "Ag8Au4Bi", "space_group": "Pmm2", "property": "plasma frequency and Fermi velocity", "method": {"name": "r²SCAN", "program": "The DFT code and BoltzTraP2 26.3.1", "known_error": "In our tests on 28 metals, its plasma frequencies missed the measured ones by 13% in the median and were mostly too high, most of all in the magnets Fe and FeSn, at 1.7 and 2.6 times the measured."}, "notes": ["BoltzTraP2 interpolated the bands from 2612 irreducible k-points. The sums over the Fermi surface are at 300 K, without spin–orbit coupling. The plasma frequency is Drude's, unscreened. All electrons are taken to have one mean free path λ, which isn't calculated. Correlations that make electrons heavier are left out."], "structure": {"cell": {"a": 2.957, "b": 4.675, "c": 17.957}, "sites": [["Ag", "1a", 0, 0, 0], ["Ag", "1a", 0, 0, 0.2764], ["Ag", "1b", 0, 0.5, 0.0875], ["Ag", "1b", 0, 0.5, 0.6523], ["Ag", "1c", 0.5, 0, 0.4162], ["Ag", "1c", 0.5, 0, 0.6916], ["Ag", "1d", 0.5, 0.5, 0.2296], ["Ag", "1d", 0.5, 0.5, 0.5102], ["Au", "1a", 0, 0, 0.5557], ["Au", "1b", 0, 0.5, 0.3692], ["Au", "1c", 0.5, 0, 0.1378], ["Au", "1d", 0.5, 0.5, 0.9403], ["Bi", "1a", 0, 0, 0.8378]], "relaxed_in": "r²SCAN", "starting_structure": "a calculated one from the Alexandria database"}, "values": {"plasma_frequency_eV": 6.0, "rms_fermi_velocity_1e5_m_per_s": 9.95, "resistivity_times_mean_free_path_1e-16_ohm_m2": 14.2, "lowest_plasma_frequency_eV": 4.6, "highest_plasma_frequency_eV": 7.06, "resistivity_times_mean_free_path_along_best_axis_1e-16_ohm_m2": 9.93, "resistivity_times_mean_free_path_along_worst_axis_1e-16_ohm_m2": 23.3}, "ground_state": {"method": "r²SCAN", "program": "dft", "energy_above_hull_meV_per_atom": 83, "magnetic_order": "none"}, "notes_on_the_results": {"notes": ["The plasma frequency is 7.06 eV along a, 6.08 along b and 4.60 along c, with a root mean square of 6.00. On their own k-mesh, these sums have 0.27 states per eV and atom at the Fermi level.", "The resistivity times λ is 9.93 × 10⁻¹⁶ Ω m² along a, 14.8 along b and 23.3 along c, with a harmonic mean of 14.2."]}, "run_times": {"this_property": ["r²SCAN single point with band energies, 14 runs (13 atoms, 196 k-points): from 35 s (bands at 320 k-points) to 2.7 min (bands at 523 k-points) on 16 vCPUs, summing to 20 min.", "BoltzTraP2, band interpolation and Boltzmann transport, 5 runs (13 atoms): from 10 s (10 bands, 72 irreducible k-points) to 47 s (11 bands, 2,612 irreducible k-points) on 4 vCPUs (AMD EPYC), summing to 94 s.", "Together these used 5.4 vCPU-hours."]}}